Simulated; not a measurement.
{"formula": "NaBiO3", "space_group": "R-3", "property": "relaxed structure and ground state", "method": {"name": "vdW-DF2", "program": "VASP 6.6.1", "in_general": "The crystal is relaxed with density functional theory in VASP, a plane-wave PAW code, using vdW-DF2, a nonlocal van der Waals functional, with spin. DFT starts from a learned potential's guess (PET-MAD or PET-OMat) where that lies near the starting structure, and from the starting structure too where the guess goes far. A few collinear magnetic orders are tried wherever a moment survives, and the relaxation keeps the starting symmetry unless such an order lowers it. All this is at 0 K, for perfectly ordered crystals, without zero-point energy, spin–orbit coupling or a Hubbard U. VASP gives the energies, forces and stresses, and our own optimiser moves the atoms and the cell, with the stress corrected for the finite cutoff."}, "values": {"volume_Å3_per_atom": 15.52, "density_g_per_cm3": 5.99, "formation_energy_eV_per_atom": -1.321, "band_gap_eV": 0.72, "least_direct_gap_eV": 0.83, "magnetic_order": "none"}, "structure": {"cell": {"a": 5.785, "c": 16.067}, "sites": [["Na", "6c", 0, 0, 0.1377], ["Bi", "6c", 0, 0, 0.3455], ["O", "18f", 0.0197, 0.3857, 0.9236]], "relaxed_in": "vdW-DF2", "starting_structure": "a measured one from the Crystallography Open Database", "before_relaxation": {"space_group": "R-3", "cell": {"a": 5.567, "c": 15.989}, "sites": [["Na", "6c", 0, 0, 0.1446], ["Bi", "6c", 0, 0, 0.3428], ["O", "18f", 0.0174, 0.3888, 0.9256]]}}, "measured": ["Measured at an unlisted temperature: a = 5.567 Å and c = 15.989 Å (Kumada et al., Materials Research Bulletin 35, 2397, 2000; COD 1526788). The relaxed volume is 8.5% larger. In the measured cell, the relaxed fractional coordinates put every atom within 0.11 Å of its measured place."], "notes_on_the_results": {"notes": ["Relaxed NaBiO₃: space group R-3, 10 atoms in the primitive cell, 15.52 Å³ per atom, 5.99 g/cm³", "Neighbours: Na has 6 O (3 at 2.39 and 3 at 2.58 Å) [NaO₆ octahedron, angles 71 to 104°]. Bi has 6 O (3 at 2.17 and 3 at 2.24 Å) [BiO₆ octahedron, angles 81 to 99°]. O has 2 Bi at 2.17 and 2.24 Å and 2 Na at 2.39 and 2.58 Å. The shortest Na–Bi distance is 3.34 Å, Bi–Bi 3.36 Å and Na–Na 3.47 Å.", "Formation energy: −1.321 eV per atom, from bcc Na (space group Im-3m), rhombohedral Bi (space group R-3m) and O₂ molecules.", "Magnetism: no moments survive from a start with parallel spins.", "Band gap (vdW-DF2): 0.72 eV, indirect, from a point near k = (0.52, −0.4, 0.35) to Γ. The least direct gap is 0.83 eV, at Γ. Here k is in the reciprocal axes of the conventional cell."]}, "run_times": {"this_calculation": ["VASP, vdW-DF2 single point, 2 runs (10 atoms): 37 s (50 k-points, spin-polarised, light settings) and 63 s (5×5×5 k-mesh) on 16 vCPUs (Intel Xeon).", "The learned potential PET-OMat, finite-difference Hessian to precondition DFT's relaxation (10 atoms): 7 s on 4 vCPUs (Intel Xeon).", "VASP, vdW-DF2 relaxation (10 atoms, 4×4×4 k-mesh, 4 steps): 3.0 min on 16 vCPUs (Intel Xeon).", "VASP, vdW-DF2 single point with band energies (10 atoms, 5×5×5 k-mesh, bands at 179 k-points): 2.2 min on 16 vCPUs (Intel Xeon).", "Together these used 1.8 vCPU-hours."]}}